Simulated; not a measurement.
{"series": "P adatoms on metals' hcp (10-10) faces", "what_changes": "the substrate's metal", "about": "These values are gathered from the members' own records, and the series may have further members that aren't given here. A pair of members is compared in the methods that have both. The methods disagree on it if two put it in opposite orders, each by more than any stated margin, and it's otherwise too close to tell if one is within that margin. Signs are counted likewise. A percentage is null where the mean size is within the margin. Agreement between methods doesn't show that they're right.", "quantities": [{"quantity": "barrier for hopping, in the easiest direction, in eV", "methods_and_checks": ["Plane-wave PAW in the DFT code. Sites and paths were searched on a learned potential that was corrected to each member's first method, and were converged in every semilocal one, while any hybrid's values are single points. A barrier for hopping is the highest saddle on the lowest route that was found from the adatom's lowest site to a copy of it, less that site's energy. On flat faces, mostly of metals, r²SCAN+rVV10's barriers have a median error of 26% against 87 measurements, which misses our mark of 20%."], "members": [{"member": "Co(10-10)", "RPBE": 0.464, "r²SCAN+rVV10": 0.412}, {"member": "Ru(10-10)", "note": "Its own record lists a doubt.", "PBEsol": 0.68, "r²SCAN+rVV10": 0.694, "RPBE": 0.628}], "agreement": {"margin": 0.02, "r²SCAN+rVV10 against RPBE": {"on_each_member's_sign": {"agree": 2, "disagree": 0}, "on_each_pair's_order": {"agree": 1, "disagree": 0}, "mean_difference": 0.007, "mean_absolute_difference_as_percent_of_the_mean_size": 10.8, "mean_absolute_difference_in_changes_between_members_as_percent_of_their_mean_size": 72.0}}}, {"quantity": "barrier for hopping, in any other direction, in eV", "methods_and_checks": ["Plane-wave PAW in the DFT code. Sites and paths were searched on a learned potential that was corrected to each member's first method, and were converged in every semilocal one, while any hybrid's values are single points. A barrier for hopping is the highest saddle on the lowest route that was found from the adatom's lowest site to a copy of it, less that site's energy. On flat faces, mostly of metals, r²SCAN+rVV10's barriers have a median error of 26% against 87 measurements, which misses our mark of 20%."], "members": [{"member": "Co(10-10)", "RPBE": 1.032, "r²SCAN+rVV10": 1.121}, {"member": "Ru(10-10)", "note": "Its own record lists a doubt.", "PBEsol": 1.246, "r²SCAN+rVV10": 1.246, "RPBE": 1.044}], "agreement": {"margin": 0.02, "r²SCAN+rVV10 against RPBE": {"on_each_member's_sign": {"agree": 2, "disagree": 0}, "on_each_pair's_order": {"agree": 0, "disagree": 0, "too_close_to_tell": 1}, "mean_difference": 0.145, "mean_absolute_difference_as_percent_of_the_mean_size": 14.0, "mean_absolute_difference_in_changes_between_members_as_percent_of_their_mean_size": null}}}, {"quantity": "adsorption energy, in eV", "methods_and_checks": ["Plane-wave PAW in the DFT code. Sites and paths were searched on a learned potential that was corrected to each member's first method, and were converged in every semilocal one, while any hybrid's values are single points. An adsorption energy is from the clean slab and the free atom, and is negative where the atom binds. Against 26 measured adsorption energies of metal atoms, nearly all on metals, r²SCAN+rVV10's median error is 26% (0.53 eV; always guessing the measured median gives 15%), and it binds too strongly in 21. That misses our mark of 10%."], "members": [{"member": "Co(10-10)", "RPBE": -4.819, "r²SCAN+rVV10": -5.195}, {"member": "Ru(10-10)", "note": "Its own record lists a doubt.", "PBEsol": -6.562, "r²SCAN+rVV10": -6.221, "RPBE": -5.537}], "agreement": {"margin": 0.02, "all methods": {"on_each_member's_sign": {"agree": 2, "disagree": 0}, "on_each_pair's_order": {"agree": 1, "disagree": 0}}, "r²SCAN+rVV10 against RPBE": {"on_each_member's_sign": {"agree": 2, "disagree": 0}, "on_each_pair's_order": {"agree": 1, "disagree": 0}, "mean_difference": -0.53, "mean_absolute_difference_as_percent_of_the_mean_size": 10.2, "mean_absolute_difference_in_changes_between_members_as_percent_of_their_mean_size": 42.9}}}]}